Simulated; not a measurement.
{"formula": "HfMnGe", "space_group": "I4/mmm", "property": "magnetic ground state among collinear orders", "method": {"name": "r²SCAN", "program": "dft", "known_error": "On metals of V to Ni other than oxides and halides in our tests, it told rightly whether a magnet has a net moment or is an antiferromagnet in 82 of 96, made strong magnets' net moments 14% too large on average, and gave moments to 13 of 22 that have no magnetic order. Its competing phases and elements may have used any of our builds. Put on one zero, their energies agreed within 0.13 meV per atom in nine of ten, but about one magnetic run in fifty ended in another state."}, "notes": ["The moments are spins alone, and a site's is that within a sphere whose radius is about 0.4 of its atom's shortest bond.", "The values with spin–orbit coupling rest on a further run, with no atom moved and the spins started along c. All the others leave it out.", "Plain r²SCAN's moments in the antiferromagnetic metals that we tested were about right where the measured ones are large, but 1 to 2 μB too high where those are about 2 μB or less. Plain r²SCAN also gives moments, small or large, to many metals that have no magnetic order.", "r²SCAN's large moments on Mn made several metals' volumes over 5% too large in our tests."], "caution": "Some of these results are doubtful; see the notes after them.", "structure": {"cell": {"a": 3.798, "c": 13.96}, "sites": [["Hf", "4e", 0, 0, 0.173], ["Mn", "4c", 0, 0.5, 0], ["Ge", "4e", 0, 0, 0.371]], "relaxed_in": "r²SCAN", "starting_structure": "a calculated one from the Alexandria database"}, "values": {"magnetic_order": "antiferromagnetic", "kind_of_order_is_decided_in_this_method": true, "net_moment_μB_per_formula_unit": 0.0, "site_moments_μB": {"Mn": [3.51, -3.51]}, "with_spin_orbit": {"sizes_of_spin_moments_μB": {"Mn": 3.51}}, "without_it_on_the_same_k_points": {"sizes_of_spin_moments_μB": {"Mn": 3.51}}, "list_of_orders": [{"order": "the ground state's order (spins opposed in all of the Mn–Mn pairs at 2.69 Å and all at 6.98 Å)", "energy_meV_per_magnetic_atom": -56}, {"order": "spins opposed in all of the Mn–Mn pairs at 2.69 Å and none at 6.98 Å", "energy_meV_per_magnetic_atom": -32}, {"order": "spins opposed in none of the Mn–Mn pairs at 2.69 Å and all at 6.98 Å", "energy_meV_per_magnetic_atom": -16.0}, {"order": "parallel spins", "energy_meV_per_magnetic_atom": 0}]}, "ground_state": {"method": "r²SCAN", "program": "dft", "energy_above_hull_meV_per_atom": 57}, "notes_on_the_results": {"notes": ["By their coarse meshes of k-points, the list's energies can be several meV off.", "The crystal lies 57 meV per atom above another structure of this formula, one from the Materials Project in space group P-62m.", "Spins are opposed in all of the Mn–Mn pairs at 2.69 Å and in none at 3.80 Å. The spins form alternating (101) layers, 1.8 Å apart.", "This is the lowest state found from 16 collinear starts. The list's distances and energies, per Mn, are from rougher runs with fewer k-points, on one structure close to the final one. With the two compared states relaxed and with the full k-points, this state lies 49 meV per Mn below parallel spins. The list leaves out further states, from +0.2 up."]}}